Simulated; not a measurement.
{"formula": "Pt5Se4", "space_group": "P2_1/c", "property": "dilute substitutional solute", "of": {"solute": "Y"}, "method": {"name": "r²SCAN supercell, relaxed in a fixed cell and corrected for its strain", "program": "dft", "known_error": "In pure non-magnetic metals, plain r²SCAN missed 22 measured heats of solution by 0.13 eV on average and up to 0.5, 32 changes of volume by 0.6 Å³ and up to 3.8, with transition metals' the worst, and 18 bindings with a vacancy by 0.07 eV and up to 0.2, and all three heats at saturation were 0.3 to 0.7 eV too high; no compound was checked."}, "notes": ["One atom of Y took the place of one of Pt or Se in a supercell of 72 atoms that repeats every 11.4 Å, and the atoms were relaxed in the fixed cell. Each of five unlike sites was calculated.", "An element's sites are numbered in the order in which the structure lists them.", "The values leave out spin–orbit coupling."], "structure": {"cell": {"a": 6.622, "b": 4.648, "c": 11.21, "beta": 101.6}, "sites": [["Pt", "2a", 0, 0, 0], ["Pt", "4e", 0.2232, 0.1616, 0.673], ["Pt", "4e", 0.3315, 0.6684, 0.0023], ["Se", "4e", 0.0887, 0.135, 0.3622], ["Se", "4e", 0.4861, 0.5399, 0.3559]], "relaxed_in": "r²SCAN", "starting_structure": "a measured one from the Crystallography Open Database"}, "values": {"replaces": "Pt", "site": ["Pt", "4e", 0.3315, 0.6684, 0.0023], "heat_of_solution_from_its_element_eV": -2.65, "chemical_potential_of_the_replaced_atom_for_that_heat_from_its_element_eV": -0.21, "heat_of_solution_at_saturation_eV": 1.81, "change_of_volume_Å3_per_solute_atom": 13.9}, "ground_state": {"method": "r²SCAN", "program": "dft", "energy_above_hull_meV_per_atom": 0, "magnetic_order": "none"}, "notes_on_the_results": {"notes": ["Its heat of solution on Pt3 is −2.65 eV, counted from hcp Y (space group P6_3/mmc, ferromagnetic in r²SCAN, unlike the real metal; the moments lower that metal by about 40 meV per Y atom), so dissolving it gives off heat. That is for the growth of the host that favours the solute most, with a chemical potential, counted from the element at 0 K, of −0.21 eV for Pt, in equilibrium with solid PtSe₂ from the Materials Project. The heat would be −2.63 eV on Pt1, −1.95 eV on Se2, −1.93 eV on Pt2 and −1.04 eV on Se1, in the growth that favours each. So those differences needn't be site preferences. The Y prefers the site of Pt3 to that of Se2 by 0.96 eV where the host is grown poorest in Pt, and the site of Pt3 to that of Se2 by 0.49 eV where it is poorest in Se. At saturation the heat on Pt3 is 1.81 eV, with chemical potentials, counted from the elements at 0 K, of −4.29 eV for Y and −0.03 eV for Pt, in equilibrium with solid YPt₅ (structure by analogy) and solid Y₂Se₃ from the Materials Project. That heat depends on how stable solid YPt₅ really is, for which only a predicted structure was used. The higher the heat at saturation, the less dissolves.", "With the Y on Pt3, relaxing moves the nearest atoms: 3 Se by 0.21 to 0.37 Å outwards; 3 Pt by between 0.01 Å inwards and 0.20 Å outwards. The Y ends 0.16 Å off the site, and as nearest neighbours has 3 Pt at 2.71 to 2.76 Å and 3 Se at 2.77 to 2.81 Å. By the cell's stress and the host's bulk modulus, each atom of Y would swell the crystal by 13.9 Å³, or 74% of a mean atom's volume. For the fixed cell's strain, 0.05 eV has been taken off its energy there. For a large misfit, larger cells changed the heats by up to 0.2 eV in our three tests, and may change them by more. This state has no moments, and no run started with one on the solute.", "On Pt1 the Y would change the volume by +13.8 Å³, and has 4 Pt at 2.72 to 2.81 Å and 2 Se at 2.78 Å. On Se2 it would change the volume by +9.7 Å³, and has 4 Pt at 2.68 to 2.79 Å and 2 Se at 3.11 to 3.21 Å. On Pt2 it would change the volume by +16.4 Å³, and has 4 Se at 2.69 to 2.83 Å and 2 Pt at 2.70 to 2.73 Å. On Se1 it would change the volume by +10.3 Å³, and has 4 Pt at 2.67 to 2.75 Å and 2 Se at 3.15 Å.", "No site between the atoms was calculated. Each cell was relaxed again after the Y had been pushed 0.3 Å off its place, so that no symmetry could hold it. That gained no more than 0.02 eV. A lower form may still have been missed. Zero-point motion and the entropy of vibrations are left out."]}, "run_times": {"this_property": ["Choice of a supercell: 3 s on 16 vCPUs (AMD EPYC).", "r²SCAN single point (18 atoms, 500 k-points): 55 s on 16 vCPUs (AMD EPYC).", "r²SCAN single point, 12 runs: from 35 s (18 atoms, 500 k-points) to 8.1 min (72 atoms, 5×5×5 k-mesh) on 16 vCPUs (AMD EPYC), summing to 49 min.", "r²SCAN relaxation in a fixed cell, 15 runs (72 atoms, 16 k-points): from 66 s (4 steps) to 3.9 min (8 steps) on 16 vCPUs, summing to 38 min.", "Together these used 23 vCPU-hours.", "Its runs, timed or not, include those on the perfect crystal, but not any shared ones behind its elements' energies and its competing phases."]}}